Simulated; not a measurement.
{"formula": "GeSiO4", "space_group": "I-4", "property": "spin–orbit splittings at the band edges", "method": {"name": "r²SCAN with spin–orbit coupling", "program": "dft", "known_error": "In our tests on 11 semiconductors with no atom heavier than tellurium, r²SCAN's split-off energies were typically 5% under the measured ones (in Carrier and Wei, arXiv:cond-mat/0403409), while its gaps are usually too narrow, and its spin splittings have had only one test against measurement (Sakano et al., arXiv:1205.3005)."}, "notes": ["The bands, and so the gap, were made self-consistent with spin–orbit coupling, with no atom moved.", "Coordinates of k are in the reciprocal axes of the conventional cell.", "The remaining notes are on the crystal's structure and ground state.", "The gap in r²SCAN is typically 20 to 30% too narrow, by our tests."], "values": {"r²SCAN_gap_without_the_coupling_eV": 5.59, "r²SCAN_gap_with_the_coupling_eV": 5.58, "valence_top_at": "near k = (0.38, 0.27, 0)", "conduction_bottom_at": "Γ", "valence_spin_splitting_meV": 9, "conduction_spin_splitting_meV": 0, "conduction_spin_splitting_coefficient_α_eV_Å": "under 0.05"}, "structure": {"cell": {"a": 4.96, "c": 7.441}, "sites": [["Ge", "2a", 0, 0, 0], ["Si", "2c", 0, 0.5, 0.25], ["O", "8g", 0.1294, 0.2606, 0.1294]], "relaxed_in": "r²SCAN", "starting_structure": "a calculated one from the Alexandria database"}, "ground_state": {"method": "r²SCAN", "program": "dft", "energy_above_hull_meV_per_atom": 50, "magnetic_order": "none"}, "notes_on_the_results": {"notes": ["Without the coupling, neither edge is a threefold level that lies clear of the other bands, so no split-off energy is given.", "Spins at the valence edge: the band's two branches lie 9.3 meV apart. The edge is a valley away from the k-points at which time reversal makes them meet, so it has no Rashba coefficient.", "Spins at the conduction edge: the band's two branches lie within 1 meV of each other. Near Γ they have no splitting that is linear in k, or one with a coefficient under 0.05 eV Å."]}, "run_times": {"this_property": ["r²SCAN+SOC single point with band energies (6 atoms, 5×5×5 k-mesh, with a search for the band edges): 13 s on 16 vCPUs (AMD EPYC)."]}}